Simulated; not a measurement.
{"formula": "Mn6O5F7", "space_group": "C2", "property": "magnetic moments under pressure", "method": {"name": "r²SCAN+U (U = 1.7 eV on Mn), from cells of slightly less and more volume with the shape and atoms relaxed, at 0 K", "program": "dft", "known_error": "In our tests of r²SCAN on three strongly magnetic metals, the net moment's fall with pressure was within 12% of the measured one in two of them, but three times too small in YFe₂, and in 29 crystals whose d ln m/d ln V was 1 or more, another meta-GGA found no magnetic order in half, and typically differed by a factor of two in the rest."}, "notes": ["The remaining notes are on the crystal's structure and ground state.", "r²SCAN+U can choose the wrong magnetic order, or give one to a crystal that really has none."], "caution": "Some of these results are doubtful; see the notes after them.", "values": {"log_moment_slope_with_log_volume": null, "hydrostatic_bulk_modulus_GPa": null}, "structure": {"cell": {"a": 9.378, "b": 6.255, "c": 7.793, "beta": 115.98}, "sites": [["Mn", "2a", 0, 0, 0], ["Mn", "2b", 0, 0.0297, 0.5], ["Mn", "4c", 0.1642, 0.5298, 0.665], ["Mn", "4c", 0.1761, 0.5305, 0.1758], ["O", "2a", 0, 0.7081, 0], ["O", "4c", 0.1625, 0.2289, 0.6627], ["O", "4c", 0.1627, 0.8314, 0.6636], ["F", "2a", 0, 0.3166, 0], ["F", "4c", 0.0612, 0.5262, 0.3692], ["F", "4c", 0.1061, 0.0272, 0.2881], ["F", "4c", 0.2302, 0.0215, 0.0379]], "relaxed_in": "r²SCAN+U (U = 1.7 eV on Mn)", "starting_structure": "a calculated one from the Materials Project"}, "ground_state": {"method": "r²SCAN+U", "program": "dft", "energy_above_hull_meV_per_atom": 36, "magnetic_order": "antiferromagnetic", "kind_of_order_is_decided_in_this_method": false}, "notes_on_the_results": {"notes": ["Under pressure the cell's shape doesn't follow smoothly, so the numbers that follow may be far off, and don't count as results. With 2% less and more volume (steps of 0.02 in ln V), and the shape and atoms relaxed, in the same magnetic order, the pressure changes by +2.59 and −2.07 GPa, which is a bulk modulus of 117 GPa. Each 1% of volume changes a by 0.09%, b by 0.21% and c by 0.79%, and the angles too. The integral of the spin density's size, which is 1.43 μB per atom, changes by −0.38% when squeezed and by +0.35% when stretched, so d ln m/d ln V is 0.18.", "The remaining notes are on the crystal's structure and ground state.", "The magnetic order is undecided, since the lowest states are too close to rank with confidence.", "The crystal comes out as a metal with its U, which suits insulators: a U favours moments, and an order of charges or orbitals that would open a gap can be missed."]}, "run_times": {"this_property": ["r²SCAN+U relaxation in a fixed cell, 9 runs (36 atoms, 216 k-points, spin-polarised): from 2.3 min (2 steps) to 6.2 min (9 steps) on 16 vCPUs (AMD EPYC), summing to 38 min."]}}